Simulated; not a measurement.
{"formula": "MgF2·2H2O", "space_group": "C2/m", "property": "Bader charges", "method": {"name": "r²SCAN+rVV10, with Bader's analysis of the density", "program": "our DFT code", "known_error": "In our tests on over 100 crystals, our DFT code's and VASP's mean charges of an element differed by 0.01 e in the median, and by about 0.3 e at most, in perchlorates, where our DFT code's match a calculation with all the electrons."}, "notes": ["A Bader charge is not an oxidation state: in a salt it's usually smaller, and in an alloy it also counts how the atoms share the space.", "Our own script averages the atoms' charges, and gives any maximum of the density on a bond between two like atoms of a non-metal or metalloid to those atoms.", "The remaining notes are on the crystal's structure and ground state.", "The gap in r²SCAN+rVV10 is typically 20 to 30% too narrow, by our tests."], "structure": {"cell": {"a": 6.287, "b": 7.692, "c": 3.034, "beta": 101.51}, "sites": [["Mg", "2a", 0, 0, 0], ["O", "4g", 0, 0.265, 0], ["H", "8j", 0.1046, 0.3404, 0.1908], ["F", "4i", 0.2129, 0, 0.5782]], "relaxed_in": "r²SCAN+rVV10", "starting_structure": "a calculated one, made by putting other elements into a structure from the Materials Project or the Crystallography Open Database and relaxing it with the learned potential PET-OMat"}, "values": {"mean_charges_e": {"Mg": 1.79, "O": -1.31, "H": 0.65, "F": -0.88}, "mean_basin_volumes_Å3": {"Mg": 4.5, "O": 16.1, "H": 1.6, "F": 14.4}}, "ground_state": {"method": "r²SCAN+rVV10", "program": "our DFT code", "energy_above_hull_meV_per_atom": 13, "magnetic_order": "none"}, "run_times": {"this_property": ["Our DFT code, r²SCAN+rVV10 single point with Bader charges (9 atoms, 588 k-points): 8 s on 4 vCPUs (AMD EPYC)."]}}